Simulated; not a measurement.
{"formula": "DyMnO3", "space_group": "Pnma", "property": "relaxed structure and formation energy", "method": {"name": "r²SCAN+U (U = 1.7 eV on Mn)", "program": "our DFT code", "known_error": "On oxides and halides with a U in our tests, it missed measured formation enthalpies by 0.03 eV per atom and volumes by 1% on average. Its competing phases and elements may have used any of our builds. Put on one zero, their energies agreed within 0.13 meV per atom in nine of ten, but about one magnetic run in fifty ended in another state."}, "notes": ["A learned potential took the relaxation's first steps, and DFT finished it. No distortion of lower symmetry was looked for, except any that an order of spins or orbitals brings, so the crystal may be unstable against one.", "The hull is built from a list of measured and predicted phases of these elements, in the same method. Most of those were relaxed by a learned potential and then loosely by DFT, which in a few left the potential's cell as it was.", "The energies of the metals with a U, and of O₂, F₂ and Cl₂, each have a shift that is fitted to measured formation enthalpies.", "A label such as O1 counts that element's sites, in the structure's order.", "The formation energy is relative to hcp Dy (taken without spin, though weak 5d moments would lower that metal by about 20 meV per atom in r²SCAN with 4f frozen), Mn's fitted energy and O₂'s fitted energy.", "Dy is calculated as trivalent, with its 4f electrons held in the core, so their moment and levels are left out. Its PAW file is pslibrary's, regenerated with an added f projector that was set by agreement with VASP.", "Holding 4f in the core leaves false steps in formation energy from one lanthanide to the next. In our tests against measurement, and relative to La₂O₃, the sesquioxides in plain r²SCAN are bound too weakly by 0.4 eV for each Pr, 0.25 for Nd and 0.1 for Sm, and too strongly by up to 0.1 for Tb to Er and 0.2 for Tm. Gd's and Lu's, with 4f in the valence, are 0.15 and 0.2 too weak on that scale. The steps are smaller in alloys. The energy above the hull mostly cancels these steps. A frozen 4f shell overstates the lanthanides' contraction. In our r²SCAN tests against measured cells, insulators' volumes were typically 2% too large with Pr or Nd and 1 to 2% too small with Dy to Tm, against 0.5% too large with Y, La or Lu.", "In our tests on oxides, the gap in r²SCAN with a U missed measured ones by 0.5 eV on average, and was about as often too wide as too narrow.", "r²SCAN+U can choose the wrong magnetic order, or give one to a crystal that really has none."], "caution": "Some of these results are doubtful; see the notes after them.", "structure": {"cell": {"a": 5.83, "b": 7.379, "c": 5.264}, "sites": [["Dy", "4c", 0.0841, 0.25, 0.4814], ["Mn", "4a", 0, 0, 0], ["O", "4c", 0.4609, 0.25, 0.6152], ["O", "8d", 0.1733, 0.5546, 0.7014]], "relaxed_in": "r²SCAN+U (U = 1.7 eV on Mn)", "before_relaxation": {"source": "a measured one from the Crystallography Open Database", "space_group": "Pnma", "cell": {"a": 5.842, "b": 7.378, "c": 5.28}, "sites": [["Dy", "4c", 0.0825, 0.25, 0.4826], ["Mn", "4a", 0, 0, 0], ["O", "4c", 0.463, 0.25, 0.614], ["O", "8d", 0.173, 0.5534, 0.701]]}}, "values": {"formation_energy_eV_per_atom": -3.07, "energy_above_hull_meV_per_atom": 0, "band_gap_eV": 0.53, "gap_is_direct": true, "least_direct_gap_eV": 0.53, "density_g_per_cm3": 7.79, "volume_Å3_per_atom": 11.32, "magnetic_order_without_4f_moments": "ferromagnetic", "kind_of_order_is_decided_in_this_method": true, "net_moment_without_4f_moments_μB_per_formula_unit": 4.0, "dimensions_of_bonding": 3, "is_polar": false, "nearest_neighbours_Å": {"Mn–O": 1.91, "Dy–O": 2.24}, "neighbours": {"Dy": "8 O at 2.24 to 2.58 Å [1 more O at 3.22 Å]", "Mn": "6 O (2 at 1.91, 2 at 1.96 and 2 at 2.22 Å) [MnO₆ octahedron, uneven bonds, angles 86 to 94°]", "O1": "2 Mn at 1.96 Å (141° apart) and 2 Dy at 2.24 and 2.31 Å", "O2": "2 Mn at 1.91 and 2.22 Å and 3 Dy (1 at 2.29, 1 at 2.50 and 1 at 2.58 Å)"}, "shortest_distances_of_other_pairs_Å": {"Dy–Mn": 3.05, "Mn–Mn": 3.69, "Dy–Dy": 3.8}, "lowest_mixture_of_other_formulas": [{"formula": "Dy2O3", "space_group": "Ia-3", "share_of_atoms": 0.4, "formation_energy_eV_per_atom": -4.0, "structure_is_from": "the Materials Project"}, {"formula": "DyMn2O5", "space_group": "Pbam", "share_of_atoms": 0.32, "formation_energy_eV_per_atom": -2.692, "structure_is_from": "the Materials Project"}, {"formula": "Mn3O4", "space_group": "I4_1/amd", "share_of_atoms": 0.28, "formation_energy_eV_per_atom": -2.061}], "energy_above_that_mixture_meV_per_atom": -31}, "measured": ["Measured at an unlisted temperature: a = 5.842 Å, b = 7.378 Å and c = 5.280 Å (Mori et al., Materials Letters 42, 387, 2000; COD 1526040). The relaxed volume is 0.5% smaller. In the measured cell, the relaxed fractional coordinates put every atom within 0.02 Å of its measured place.", "The measured magnetic order is antiferromagnetic, a cycloid of Mn moments, with Dy moments ordered too, by neutron diffraction, on a single crystal, at low temperature (Finger et al., arXiv:1412.1938, 2014).", "The measured magnetic order is antiferromagnetic, incommensurate for Mn and commensurate for Dy, at 2.4 K, by neutron diffraction, on a single crystal (Matveeva et al., arXiv:2205.15842, 2022). The calculation holds the 4f electrons of Dy in the core, and so leaves out their moments.", "The measured Néel temperature of its Mn atoms is about 39 K, by heat capacity, on a single crystal (Harikrishnan et al., arXiv:0902.3803, 2009).", "The measured bulk modulus is 170 GPa, at room temperature, by x-ray diffraction under pressure, on a powder (Mota et al., arXiv:1402.6987, 2014).", "The measured slope of the bulk modulus with pressure is 3.7, at room temperature, by x-ray diffraction under pressure, on a powder (Mota et al., arXiv:1402.6987, 2014).", "The measured spontaneous polarisation is 0.2 μC/cm², along b, induced by a cycloidal spin order below 19 K (quoted by Kida et al., arXiv:0711.2733, 2007). In this crystal's measurements the axes have been renamed where needed, so that they should be the calculated cell's. The papers may name them otherwise.", "A real order can be non-collinear, or repeat over a longer distance than any of the few arrangements that are calculated.", "Measured: volume 11.38 Å³/atom (diffraction)."], "notes_on_the_results": {"notes": ["Through its 8 O, Dy shares faces with 2 Mn, edges with 4 Dy and 4 Mn, and corners with 6 Dy and 2 Mn. Through its 6 O, Mn shares faces with 2 Dy, edges with 4 Dy, and corners with 2 Dy and 6 Mn (Mn–O–Mn 141 to 144°).", "Another structure of this formula, one from the Materials Project in space group P6_3cm, lies 3 meV per atom below the crystal, which counts as a tie, and its volume is about 10% larger.", "The relaxed crystal is itself among the listed phases, one from the Materials Project, and the Materials Project or the COD lists a sample in its space group.", "The gap depends on the magnetic order: on the k-points of the final runs in r²SCAN+U, an order with opposed spins at +4.0 meV per Mn has a gap about 0.9 eV wider than the given order's.", "Occupations of the d shells' natural orbitals, out of 1 for each spin, with U = 1.7 eV on Mn: Mn, majority 1.00 × 2, 0.99, 0.96, 0.50 and minority 0.24, 0.14, 0.09, 0.08, 0.06.", "The electrons with a U may settle in several states, and this is the lowest that a search found in this cell.", "The band gap is direct, at a point near k = (0, 0, 0.21). Both edges of the gap belong to the majority spin. Here k is in the reciprocal axes of the conventional cell."]}, "run_times": {"relaxation_and_ground_state": ["Our DFT code, r²SCAN+U single point, 14 runs (spin-polarised): from 6 s (20 atoms, 24 k-points, light settings) to 3.8 min (40 atoms, 96 k-points) on 4 vCPUs, summing to 13 min.", "Our DFT code, r²SCAN+U single point, 17 runs (spin-polarised, light settings): from 8 s (20 atoms, 90 k-points) to 67 s (80 atoms, 24 k-points) on 16 vCPUs (AMD EPYC), summing to 8.2 min.", "Our DFT code, r²SCAN+U search for the lowest filling of the orbitals, 2 runs (20 atoms, 18 k-points, spin-polarised, light settings): 8 to 11 s each on 4 vCPUs.", "Our DFT code, r²SCAN+U relaxation, 3 runs (spin-polarised): from 13 s (20 atoms, 90 k-points, 7 steps) to 3.5 min (40 atoms, 96 k-points, 5 steps) on 16 vCPUs, summing to 4.0 min.", "Our DFT code, r²SCAN+U relaxation (40 atoms, 3×3×3 k-mesh, spin-polarised, 6 steps): 7 s on one H100 GPU.", "Our DFT code, r²SCAN+U single point with band energies, 2 runs (20 atoms, 192 k-points, spin-polarised): 82 s (bands at 15 k-points) and 92 s (bands at 127 k-points) on 4 vCPUs (Intel Xeon).", "Our DFT code, r²SCAN+U single point with band energies (20 atoms, 192 k-points, bands at 7 k-points, spin-polarised): 29 s on 16 vCPUs (Intel Xeon).", "Together these used 4.4 vCPU-hours and 7 s of an H100."]}}